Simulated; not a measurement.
{"material": "amorphous In₂O₃", "defect": "Ti in place of In", "method": "These results are calculated by density functional theory, in the hybrid HSE06 unless a key names another functional. The film is modelled by 6 periodic cells, with no surface, which were chosen from 8 for a low energy and a wide gap. First the learned potential PET-MAD-S 1.6 quenched them from the melt at about 60 K/ps, with springs to keep hot anions from pairing. r²SCAN then aged each by keeping whichever of over 100 local disturbances lowered it, and r²SCAN+rVV10 relaxed it to zero stress. Plain r²SCAN then relaxed its atoms once more. Each site is a random In atom of a cell. The film only relaxes about the defect, and isn't melted or annealed with it, so an impurity that was there during growth may be bonded otherwise. Our plane-wave PAW DFT code relaxed each charge at fixed volume and spin, first in r²SCAN (500 eV) from distorted starts and from the neighbouring charges' structures, and then in HSE06 (450 eV) from the best of those, at the k-point (¼, ¼, ¼), with Γ too for the band edges. Spin–orbit coupling and zero-point motion are left out. Charged cells have Kumagai and Oba's correction, and vertical levels that of Gake et al., both in our own code, with the film's dielectric constants from perturbation theory in r²SCAN, at Γ in one to three of its cells.", "known_error": "In our tests, mostly on vacancies, H and main-group guests in oxides and nitrides, a site's thermodynamic level in HSE06 moved by 0.05 eV in VASP at the same structures (root mean square), by 0.2 in a cell four times as large, and by 0.2 with 60% more starts, which moved a mean of six sites by 0.1. Most hardly moved, and a few by 1 eV or more. Those starts moved HSE06's vertical levels by 0.4 eV, and formation energies in both HSE06 and r²SCAN by 0.2, apart from two sites in Si₃N₄. Where we compared them, HSE06's gaps of such cells lay from about 1.5 eV under measured ones (SiO₂ and AlN) to about 1 over (Nb₂O₅), so whether a level near an edge is in a real film's gap isn't settled.", "check_against_measurements": "In HSE06, eleven vertical levels in amorphous oxides were 0.9 eV from measured absorption, photoemission and detrapping energies (root mean square), which misses our bar of 0.6, though an absorption also has the attraction that these leave out. The error in a change was 1.2 eV, against 2.1 for predicting none. HSE06's thermodynamic levels in two silicate glasses failed against redox potentials in melts: under 80% of pairs were in order, and changes were worse than predicting none. A melt compensates each charge and these cells don't, and the errors follow the defect's charge, by about 1 eV for each unit.", "definitions": "A level is the Fermi level at which two relaxed charges are equal in energy, whatever barrier lies between them. A vertical level keeps the atoms of its first charge, and has no attraction between electron and hole. Each method's edges are its own highest filled and lowest empty levels of the same cell with nothing added. They can be tail states, and they and the film's own traps can lie on the miscoordinated atoms that a fast quench leaves. U is the level at which a charge gains an electron less that at which it loses one. It is given only at sites where every carrier is on or beside the defect, and the spin on the Ti changes in both steps with no bond between anions made or broken, so its mean needn't be the difference of the mean levels. A carrier counts as spread if under about half of it lies in a sphere of 15 atoms' volume. So small a cell can't hold a shallow, hydrogen-like state. A state with no unpaired electron is spin-restricted. Each method has its own state of each charge, which is the lowest that it found, except that one with a spread carrier has to be 0.7 eV lower to count, and one with a carrier trapped elsewhere 0.5 eV. Charges that weren't tried can be lower, as the film itself can trap further carriers. A bond is any contact within 0.45 Å of the covalent radii's sum that no third atom bridges at over 80°. Formation energies have the Fermi level at the method's own valence edge, and exchange atoms with ω-Ti and tetragonal In. They leave out what the glass itself gained, where undoing the defect shows a gain. If the Ti held all the change, its formal valence would be the charge plus 3. An atom's spin or share is that in its Voronoi cell.", "charges_tried": ["+1", "0", "−1"], "site": "5 of 6", "place_angstrom": [7.46, 8.31, 5.59], "bonds_of_the_In_that_was_there_in_r2scan": "O at 2.12, O at 2.13, O at 2.22, O at 2.23, O at 2.25, O at 2.26 Å", "the_host_cells_atoms_by_number_of_bonds_in_r2scan": {"In": {"4": 1, "5": 16, "6": 25}, "O": {"3": 18, "4": 45}}, "structure_before_relaxing_made_from_the_r2scan_host": {"lattice_angstrom": [[11.082, 0.088, -0.515], [0.084, 11.219, 0.023], [-0.516, 0.017, 11.372]], "positions_angstrom": {"In1": [3.21, 7.1, 1.6], "In2": [7.76, 7.06, 2.15], "In3": [7.23, 2.77, 7.62], "In4": [1.59, 1.68, 11.07], "In5": [4.67, 5.06, 7.81], "In6": [4.17, 2.0, 8.85], "In7": [0.44, 5.51, 0.31], "In8": [4.69, 6.57, 4.82], "In9": [-0.03, 9.4, 11.03], "In10": [6.62, 4.74, 10.38], "In11": [10.27, 2.87, 4.94], "In12": [2.03, 4.19, 6.14], "In13": [7.79, 0.8, 4.27], "In14": [5.88, 9.59, 2.87], "In15": [10.37, 0.81, 7.76], "In16": [8.93, 3.39, 1.87], "In17": [9.41, 5.43, 7.63], "In18": [0.04, 0.72, 2.55], "In19": [10.26, 8.63, 7.57], "In20": [7.61, 4.67, 4.9], "In21": [3.17, 10.27, 1.17], "In22": [5.38, -0.2, 6.3], "In23": [1.41, 6.4, 8.99], "In24": [2.42, 9.97, 8.76], "In25": [5.77, 4.24, 2.2], "In26": [1.27, 4.18, 2.99], "In27": [5.88, 1.47, 0.74], "In28": [9.35, 2.78, 10.25], "In29": [10.54, 6.9, 4.77], "In30": [8.58, 10.85, 1.21], "In31": [5.67, 8.15, 8.27], "In32": [0.11, 8.11, 2.44], "In33": [7.49, 10.87, 8.99], "In34": [2.67, 9.39, 4.57], "In35": [10.71, 10.42, 4.84], "In36": [3.27, 1.39, 3.31], "In37": [5.89, 9.52, -0.27], "In38": [2.15, 0.8, 6.39], "In39": [2.9, 4.56, 11.06], "In40": [8.24, 7.45, 10.25], "In41": [4.92, 3.01, 5.35], "O42": [6.7, 10.21, 4.72], "O43": [1.82, 8.74, 1.4], "O44": [0.97, 8.45, 9.26], "O45": [10.6, 10.17, 0.95], "O46": [9.93, 4.34, 0.31], "O47": [9.5, 8.92, 5.66], "O48": [8.37, 2.82, 3.85], "O49": [9.68, 10.19, 8.94], "O50": [6.86, 9.66, 7.29], "O51": [3.96, 1.11, 5.29], "O52": [8.23, 4.2, 9.09], "O53": [4.55, 5.49, 1.16], "O54": [7.71, 6.32, 0.2], "O55": [0.66, 10.52, 7.33], "O56": [10.6, 7.63, -0.2], "O57": [1.55, 10.74, 10.7], "O58": [6.84, 0.37, 2.34], "O59": [4.86, 2.38, 2.39], "O60": [2.57, 0.8, 8.45], "O61": [7.72, 5.04, 2.74], "O62": [6.73, 0.17, 10.93], "O63": [2.75, 3.33, 4.2], "O64": [5.63, 3.45, 9.09], "O65": [1.21, 6.13, 2.27], "O66": [6.93, 8.95, 9.85], "O67": [3.42, 7.65, 3.67], "O68": [1.97, 0.9, 1.71], "O69": [6.42, 7.64, 3.71], "O70": [8.74, 7.32, 8.28], "O71": [9.57, 11.17, 3.2], "O72": [7.42, 9.04, 1.39], "O73": [0.33, 4.84, 4.98], "O74": [9.01, 3.77, 6.41], "O75": [10.92, 2.77, 2.84], "O76": [11.05, 2.01, 9.34], "O77": [1.33, 0.1, 4.44], "O78": [5.76, 7.34, 6.39], "O79": [4.69, 11.21, 0.14], "O80": [4.67, 8.66, 1.22], "O81": [0.08, 6.66, 7.31], "O82": [2.88, 4.98, 8.99], "O83": [5.43, 4.7, 4.19], "O84": [6.99, 3.3, 0.66], "O85": [9.53, 1.6, 0.71], "O86": [5.79, 12.0, 8.19], "O87": [5.74, 6.25, 9.14], "O88": [3.49, 2.55, 10.79], "O89": [9.59, 0.9, 5.74], "O90": [1.75, 3.68, 0.8], "O91": [9.65, 7.33, 2.91], "O92": [4.15, 9.03, 9.37], "O93": [0.89, 2.47, 6.62], "O94": [6.27, 4.3, 6.54], "O95": [0.7, 8.58, 4.52], "O96": [3.92, 10.51, 3.19], "O97": [3.43, 9.99, 6.46], "O98": [1.84, 6.4, 11.13], "O99": [6.57, 1.68, 5.75], "O100": [8.49, 1.46, 8.64], "O101": [3.35, 5.79, 6.27], "O102": [3.7, 3.16, 7.07], "O103": [-0.19, 5.17, 9.62], "O104": [8.58, 6.38, 5.56], "Ti105": [7.46, 8.31, 5.59]}}, "gap_in_hse06_ev": 2.21, "gap_in_r2scan_ev": 1.24, "levels": [{"charges": "+1/0", "above_valence_edge_in_hse06_ev": null, "below_conduction_edge_in_hse06_ev": null, "notes_on_hse06": ["Here there is no value, as a carrier is spread over the cell at charge 0."]}, {"charges": "0/−1", "above_valence_edge_in_hse06_ev": null, "below_conduction_edge_in_hse06_ev": null, "notes_on_hse06": ["Here there is no value, as a carrier is spread over the cell at charge 0 and −1."]}], "states_in_hse06": [{"charge": "+1", "unpaired_electrons": 0, "lowest_of_the_charges_tried_at_fermi_levels": "throughout the gap", "formation_energy_in_r2scan_ev": -5.85, "correction_included_in_hse06_ev": 0.06, "bonds_of_the_added_Ti": "O at 1.91, O at 2.00, O at 2.00, O at 2.00, O at 2.05, O at 2.07 Å", "unpaired_electrons_tried_in_either_method": [0], "starts": {"HSE06": 1, "r²SCAN": 6}, "largest_force_ev_per_angstrom": 0.011, "relaxed_positions_of_atoms_that_moved_over_0.15_angstrom": {"O47": [9.27, 9.02, 5.69], "O50": [6.93, 9.53, 7.17], "O69": [6.57, 7.79, 3.78], "O74": [9.02, 3.95, 6.35], "O78": [5.87, 7.47, 6.24], "O86": [5.68, 11.75, 8.22], "O104": [8.4, 6.65, 5.41]}}, {"charge": "0", "unpaired_electrons": 1, "carriers": "some spread over the cell", "bonds_of_the_added_Ti": "O at 1.92, O at 1.99, O at 1.99, O at 2.00, O at 2.06, O at 2.07 Å", "atoms_with_most_spin": [{"atom": "In15", "spin": 0.02, "from_the_added_atom_angstrom": 5.2, "bonds": "O at 2.09, O at 2.14, O at 2.17, O at 2.17, O at 2.29 Å"}], "unpaired_electrons_tried_in_either_method": [1], "starts": {"HSE06": 2, "r²SCAN": 7}, "largest_force_ev_per_angstrom": 0.013, "relaxed_positions_of_atoms_that_moved_over_0.15_angstrom": {"O47": [9.27, 9.02, 5.69], "O50": [6.93, 9.52, 7.16], "O69": [6.57, 7.8, 3.78], "O74": [9.01, 3.95, 6.35], "O78": [5.87, 7.47, 6.25], "O86": [5.67, 11.72, 8.23], "O104": [8.4, 6.65, 5.42]}}, {"charge": "−1", "unpaired_electrons": 0, "carriers": "some spread over the cell", "bonds_of_the_added_Ti": "O at 1.92, O at 1.99, O at 1.99, O at 2.00, O at 2.06, O at 2.06 Å", "other_minima": [{"uncorrected_energy_over_this_in_hse06_ev": 0.54, "unpaired_electrons": 2}], "unpaired_electrons_tried_in_either_method": [0, 2], "starts": {"HSE06": 4, "r²SCAN": 10}, "largest_force_ev_per_angstrom": 0.013, "relaxed_positions_of_atoms_that_moved_over_0.15_angstrom": {"O47": [9.26, 9.02, 5.68], "O50": [6.93, 9.52, 7.16], "O69": [6.58, 7.81, 3.79], "O74": [9.01, 3.95, 6.36], "O78": [5.87, 7.46, 6.25], "O86": [5.66, 11.7, 8.25], "O104": [8.39, 6.65, 5.42]}}]}